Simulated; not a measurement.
{"formula": "Ag2SnGeS4", "space_group": "Pmn2_1", "property": "point defect", "of": {"defect": "Sb on Sn's site"}, "method": {"name": "DD-RSH-CAM supercell at one k-point, with the atoms held where r²SCAN left them after a search in PBEsol, and corrected for its size", "program": "VASP 6.6.1, with our DFT code for the band gap and the permittivities, our DFT code for the step to the valence-band top, and pydefect 0.10.1 for the correction", "known_error": "Seventeen donors' levels were 0.19 eV from measured ones on average, but the six deeper than 0.1 eV were 0.4 off and the worst 1.7. Any check of this hybrid's levels against measurement, here or in the notes, used r²SCAN's step from the supercell's highest filled level to the valence-band top. None was repeated with the hybrid's own step, which is used here. That step is calculated in our DFT code, and is taken to be the same in VASP."}, "notes": ["Charges from +1 to −1 were calculated, in a supercell of 64 atoms whose images lie 12.5 Å apart. There, at one mean-value k-point, away from Γ, VASP relaxed eleven defect structures with PBEsol, and then, with r²SCAN, the best at each charge that the defect held. A relaxation stops, often at its first step in the second functional, once it is predicted to gain under 4 meV more in the first or 8 meV in the second, and that gain is counted. One that runs out of steps may have up to 50 meV left. The size correction (after Kumagai and Oba) uses a static permittivity of 10 to 25 by axis.", "Only the nearest neighbours are listed, so longer bonds may be left out.", "The remaining notes are on the crystal's structure and ground state.", "r²SCAN puts Cu's and Ag's filled d levels too high, so such a compound's gap is typically 0.6 to 1.1 eV too narrow, and can close."], "caution": "Some of these results are doubtful; see the notes after them.", "structure": {"cell": {"a": 9.177, "b": 6.549, "c": 6.229}, "sites": [["Ag", "4b", 0.2464, 0.2007, 0], ["Sn", "2a", 0, 0.7357, 0.0324], ["Ge", "2a", 0, 0.3385, 0.4964], ["S", "2a", 0, 0.347, 0.1324], ["S", "2a", 0, 0.663, 0.6123], ["S", "4b", 0.2037, 0.1863, 0.5945]], "relaxed_in": "r²SCAN", "starting_structure": "a calculated one from the Alexandria database"}, "values": {"host_band_gap_eV": 2.34, "stable_charges": [1, 0, -1], "transition_levels": [{"charges": "+1/0", "above_valence_band_eV": 1.41, "below_conduction_band_eV": 0.93}, {"charges": "0/-1", "above_valence_band_eV": 1.76, "below_conduction_band_eV": 0.58}]}, "ground_state": {"method": "r²SCAN", "program": "our DFT code", "energy_above_hull_meV_per_atom": 11, "magnetic_order": "none"}, "notes_on_the_results": {"notes": ["VASP then ran DD-RSH-CAM on three of the defect's structures and on the perfect cell, with the atoms held. Those are the states that were stable in r²SCAN or might become so, and the hybrid hasn't tested any other charge. The valence-band top is the perfect cell's highest level, moved by DD-RSH-CAM's own step from its k-point to the true top, and the gap of 2.3 eV is DD-RSH-CAM's by our DFT code. These values leave out spin–orbit coupling, which narrows the ground state's gap by 0.02 eV. The step from the perfect cell's highest filled level to the valence-band top is 0.46 eV, by two DD-RSH-CAM runs in our DFT code on r²SCAN's structures: the perfect supercell at its one k-point, and the crystal's own cell on a k-mesh. Having only one k-point shifts that level, usually downwards through the exact exchange, and counting the step from it cancels that error. DD-RSH-CAM's share of exact exchange falls from 100% at short range to 13% at long range, which is the inverse of the crystal's electronic permittivity, and is half way between at 0.4 Å.", "As the Fermi level rises through the gap, the defect's charge goes from +1 to 0, then −1. (+1/0) lies 1.41 eV above the valence-band top and 0.93 eV below the conduction-band bottom. (0/−1) lies 1.76 eV above the valence-band top and 0.58 eV below the conduction-band bottom.", "Counting from the valence-band top, the study from r²SCAN's energies, in HSE06's gap of 2.2 eV, has (+1/0) at 1.33 eV; (0/−1) at 1.49 eV. That puts (+1/0) 0.86 eV and (0/−1) 0.70 eV below HSE06's conduction-band bottom.", "At a charge of +1, it has 4 S at 2.49 to 2.74 Å, where Sn had 4 S at 2.62 to 2.79 Å. At a charge of 0, with one unpaired electron and 59% of the atoms' spin on one Sb, it has 3 S at 2.49 to 2.75 Å, where Sn had 4 S at 2.62 to 2.79 Å (of which 1 S is now 3.05 Å away). At a charge of −1, it has 4 S at 2.46 to 2.88 Å, where Sn had 4 S at 2.62 to 2.79 Å, and lies 0.8 Å off the site, and 2 S atoms have moved 0.7 to 0.9 Å off their sites.", "At a charge of −1, DD-RSH-CAM leaves a force of 1.0 eV/Å, net of any in the perfect cell, on an atom, so that state might gain up to some tenths of an eV by relaxing."]}, "run_times": {"this_property": ["Our DFT code, r²SCAN DFPT permittivity and Born charges with their ground state (16 atoms, 36 k-points, 567-point k-mesh for the density and further k-points of its own for the field's response): 4.0 min on 16 vCPUs (AMD EPYC).", "Our DFT code, RPA@r²SCAN dielectric matrix at one q-point with its ground state (16 atoms, 2 k-points, 1,562 empty bands, 150 eV screening cutoff): 79 s on 16 vCPUs (Intel Xeon).", "Our DFT code, DD-RSH-CAM single point (16 atoms, 24 k-points): 68 s on 16 vCPUs (AMD EPYC).", "Our DFT code, DD-RSH-CAM's screened stand-in single point with band energies (16 atoms, 24 k-points, bands at 9 k-points): 3.1 min on 16 vCPUs (AMD EPYC).", "Our DFT code, r²SCAN single point (16 atoms, 24 k-points): 12 s on 4 vCPUs (AMD EPYC).", "Our DFT code, HSE06 single point with band energies (16 atoms, 24 k-points, bands at 9 k-points): 3.4 min on 16 vCPUs (AMD EPYC).", "Our DFT code, r²SCAN single point with band energies (16 atoms, 64 k-points, bands at 4 k-points): 21 s on 4 vCPUs (Intel Xeon).", "Our DFT code, r²SCAN DFPT Γ-point phonons, permittivity and Born charges with their ground state (16 atoms, 36 k-points, 567-point k-mesh for the density and further k-points of its own for the field's response): 5.6 min on 16 vCPUs (AMD EPYC).", "pydefect, finite-size charge corrections, 12 runs: 2 to 3 s each on 4 vCPUs (AMD EPYC), summing to 28 s.", "Our DFT code, DD-RSH-CAM single point of the perfect supercell for the step to the valence-band top (64 atoms, 1 k-point): 1.8 min on 16 vCPUs (Intel Xeon).", "Our DFT code, DD-RSH-CAM single point with band edges for the step to the valence-band top (16 atoms, 48 k-points): 3.8 min on 16 vCPUs (Intel Xeon).", "Its runs, timed or not, include those on the perfect crystal, and the semilocal search for the defect's structures."]}}